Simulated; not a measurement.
{"formula": "BaCu5P3", "space_group": "Cmcm", "property": "electric field gradients and quadrupole couplings", "method": {"name": "r²SCAN", "program": "dft", "known_error": "In our tests on 74 crystals, 83 quadrupole couplings of various elements lay typically 10% from the measured ones, and within 25% four times in five, though small ones can be far off."}, "notes": ["The gradients are for atoms at rest. Vzz is the tensor's principal value of largest size. A coupling is the size of eQVzz/h, for the isotope's tabulated quadrupole moment Q (Stone, IAEA, INDC(NDS)-0833, 2021). A site's number counts its element's sites in the structure's order."], "caution": "Some of these results are doubtful; see the notes after them.", "structure": {"cell": {"a": 3.86, "b": 12.181, "c": 11.973}, "sites": [["Ba", "4c", 0, 0.166, 0.25], ["Cu", "4a", 0, 0, 0], ["Cu", "8f", 0, 0.1902, 0.5649], ["Cu", "8f", 0, 0.4464, 0.146], ["P", "4c", 0, 0.8858, 0.25], ["P", "8f", 0, 0.3792, 0.5399]], "relaxed_in": "r²SCAN", "starting_structure": "a calculated one from the Alexandria database"}, "values": {"sites": {"Ba": {"Vzz_1e21_V_per_m2": 3.75, "asymmetry": 0.43, "isotope": "137Ba", "quadrupole_coupling_size_MHz": 21.4, "highest_NQR_line_MHz": 11.0}, "Cu1": {"Vzz_1e21_V_per_m2": -2.58, "asymmetry": 0.26, "Vzz_axis": "towards a neighbouring Cu", "isotope": "63Cu", "quadrupole_coupling_size_MHz": 13.7, "highest_NQR_line_MHz": 6.95}, "Cu2": {"Vzz_1e21_V_per_m2": -0.74, "asymmetry": 0.85, "Vzz_axis": "towards a neighbouring P", "isotope": "63Cu", "quadrupole_coupling_size_MHz": 3.91, "highest_NQR_line_MHz": 2.18}, "Cu3": {"Vzz_1e21_V_per_m2": -0.87, "asymmetry": 0.72, "Vzz_axis": "at 46° to its shortest bond (to P)", "isotope": "63Cu", "quadrupole_coupling_size_MHz": 4.64, "highest_NQR_line_MHz": 2.51}, "P1": {"Vzz_1e21_V_per_m2": -2.71, "asymmetry": 0.09}, "P2": {"Vzz_1e21_V_per_m2": -3.24, "asymmetry": 0.17}}}, "ground_state": {"method": "r²SCAN", "program": "dft", "energy_above_hull_meV_per_atom": 17, "magnetic_order": "none"}, "notes_on_the_results": {"notes": ["At Cu2, a coarser mesh of k-points changes the gradient by 8%.", "By Löwdin's projections, Cu1's d orbitals hold 9.73 electrons, and dxy + dx²−y² − (dxz + dyz)/2 − dz² is −0.02, with z along the axis of Vzz; Cu2's d orbitals hold 9.72 electrons, and dxy + dx²−y² − (dxz + dyz)/2 − dz² is +0.03, with z along the axis of Vzz; Cu3's d orbitals hold 9.72 electrons, and dxy + dx²−y² − (dxz + dyz)/2 − dz² is +0.04, with z along the axis of Vzz. These counts move charge from anions to cations, so they compare only between sites with like neighbours, and to about 0.03 electron. A positive imbalance makes Vzz more positive, but uneven p orbitals, which aren't counted, often outweigh it.", "At Ba, P1 and P2, a coarser mesh of k-points may change the gradient by up to a quarter, or by 0.04 × 10²¹ V/m² where it is small.", "Where the asymmetry is near 1, Vzz's sign and axis say little."]}, "run_times": {"this_property": ["r²SCAN single point with electric field gradients, 2 runs (18 atoms): 14 s (324 k-points) and 36 s (800 k-points) on 16 vCPUs (AMD EPYC).", "r²SCAN single point (18 atoms, 324 k-points): 26 s on 16 vCPUs (AMD EPYC).", "Together these used 20 vCPU-minutes."]}}